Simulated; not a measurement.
{"formula": "SrF2", "space_group": "Fm-3m", "property": "an insulator's gap by self-consistent GW, with excitons in the screening", "method": {"name": "QSGW with the vertex, starting from the crystal as relaxed in r²SCAN", "program": "VASP 6.6.1; our DFT code", "as_run": ["QSGW with the vertex, by VASP on top of our DFT code's G₀W₀, on the structure that r²SCAN relaxed in our DFT code, without spin–orbit coupling or phonons. Starting from HSE06, the levels and orbitals are iterated in both G and the screening, first plainly and then with the attraction between electrons and holes in the screening."], "by_quantity": ["band gap, least direct gap: QSGW with the vertex"], "in_general": "Quasiparticle self-consistent GW, with a vertex that adds the attraction between electrons and holes to its screening, and so removes most of plain QSGW's excess. A like method missed measured gaps by 0.3 eV on average over 101 crystals (Großmann and colleagues, 2025). Spin–orbit coupling and phonons, which both narrow gaps, are left out. Our DFT code calculates the first step and VASP the further cycles. Our own scripts extrapolate the first step in plane waves and k-points, add the cycles' change, corrected for their coarse mesh, and interpolate onto denser bands.", "caveats": ["The vertex's step is from 27 k-points, with 11 filled bands and 33 empty ones. The numerical error is about ±0.31 eV, its largest part from the vertex's bands and cycles."]}, "notes": ["QSGW with the vertex, by VASP on top of our DFT code's G₀W₀, on the structure that r²SCAN relaxed in our DFT code, without spin–orbit coupling or phonons. Starting from HSE06, the levels and orbitals are iterated in both G and the screening, first plainly and then with the attraction between electrons and holes in the screening.", "The attraction between electrons and holes makes the electrons screen more strongly, and that is what narrows the gap."], "values": {"band_gap_by_QSGW_with_the_vertex_in_eV": 12.28, "least_direct_gap_by_QSGW_with_the_vertex_in_eV": 12.37}, "structure": {"cell": {"a": 5.791}, "sites": [["Sr", "4a", 0, 0, 0], ["F", "8c", 0.25, 0.25, 0.25]], "relaxed_in": "r²SCAN", "starting_structure": "a measured one from the Crystallography Open Database"}, "notes_on_the_results": {"notes": ["Band gap by QSGW with the vertex: 12.28 eV, indirect, from X to Γ. The least direct gap is 12.37 eV, at Γ. Other k-points, in another valley or along a flat band, lie so near an edge in energy that whether the gap is direct is too close to tell.", "Between the two edge states HSE06 gives a gap of 9.02 eV, one step of GW from it gives 11.68, QSGW gives 13.42 and QSGW with the vertex gives 12.28."], "on_the_method": {"uncertainty_of_the_calculation": {"band gap": "0.31 eV"}}}, "run_times": {"this_calculation": ["Our DFT code, G₀W₀@HSE06 quasiparticle energies with their ground state, 2 runs (3 atoms, 122 bands, 100 eV screening cutoff): 20 s (4×4×4 k-mesh) and 47 s (128 k-points) on 4 vCPUs (Intel Xeon).", "Our DFT code, G₀W₀@r²SCAN quasiparticle energies with their ground state, 4 runs (3 atoms, 2×2×2 k-mesh): from 2 s (122 bands, 100 eV screening cutoff) to 5.2 min (1,632 bands, 600 eV screening cutoff) on 4 vCPUs (Intel Xeon), summing to 6.6 min.", "Our DFT code, r²SCAN single point with band energies (3 atoms, 6×6×6 k-mesh, bands at 3 k-points): 2 s on 4 vCPUs (Intel Xeon)."]}}